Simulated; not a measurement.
{"formula": "Ba3YRu2O9", "space_group": "P-3m1", "property": "Mössbauer parameters", "of": {"nucleus": "99Ru"}, "method": {"name": "r²SCAN", "program": "dft", "known_error": "In our tests its isomer shifts missed 11 measured ones by 0.06 mm/s on average, of a range of 1.9."}, "notes": ["The parameters are for atoms at rest. Velocities are for the γ ray of 89.4 keV. The coupling is eQVzz, for the excited level's tabulated quadrupole moment Q of +231 mb (Stone, IAEA, INDC(NDS)-0833, 2021).", "The hyperfine field rests on the calculated magnetic order, leaves out its orbital and dipolar parts, which can be as large, and isn't given as a value. In our tests on two oxides, with parallel spins, it was 0.9 and 2.9 times the measured one.", "The isomer shift is against Ru metal, from the density at the nucleus by a straight line that is fitted to the measured shifts of 11 sites. Four of those are complex ions, which we calculated in salts of our own choice. We haven't compared this nucleus's calculated couplings with measured ones.", "The gradients are those of the magnetic state, whose order, uneven filling of the orbitals or slight distortion can give a site a gradient or an asymmetry that the structure's symmetry forbids.", "The gradient at Ru depends on how its open d shell is filled, which spin–orbit coupling, left out here, can change. In our tests on four salts of Fe with nearly degenerate d orbitals, the splittings were mostly 1.6 to 3 times too large.", "The remaining notes are on the crystal's structure and ground state.", "Without a U, r²SCAN can turn an insulating oxide or halide with moments into a metal.", "r²SCAN can give a metal moments that are too large, or that the real one lacks, and can choose the wrong order."], "caution": "Some of these results are doubtful; see the notes after them.", "structure": {"cell": {"a": 5.817, "c": 7.165}, "sites": [["Ba", "1a", 0, 0, 0], ["Ba", "2d", "1/3", "2/3", 0.3237], ["Y", "1b", 0, 0, 0.5], ["Ru", "2d", "1/3", "2/3", 0.8386], ["O", "3e", 0.5, 0, 0], ["O", "6i", 0.1768, 0.8232, 0.6822]], "relaxed_in": "r²SCAN", "starting_structure": "a calculated one from the Alexandria database"}, "values": {"sites": {"Ru": {"isomer_shift_mm_per_s": -0.14, "quadrupole_coupling_mm_per_s": -0.08, "Vzz_1e21_V_per_m2": -1.09, "asymmetry": 0, "Vzz_axis": "along c", "contact_hyperfine_field_T": null}}}, "ground_state": {"method": "r²SCAN", "program": "dft", "energy_above_hull_meV_per_atom": 11, "magnetic_order": "ferromagnetic", "kind_of_order_is_decided_in_this_method": false}, "notes_on_the_results": {"notes": ["At Ru, a coarser mesh of k-points changes the quadrupole coupling by 0.01 mm/s.", "At Ru the calculation gives a contact hyperfine field of −42.0 T, counted as positive along the crystal's net spin moment.", "By Löwdin's projections, Ru's d orbitals hold 6.10 electrons, and dxy + dx²−y² − (dxz + dyz)/2 − dz² is −0.02, with z along the axis of Vzz. These counts move charge from anions to cations, so they compare only between sites with like neighbours, and to about 0.03 electron. A positive imbalance makes Vzz more positive, but uneven p orbitals, which aren't counted, often outweigh it.", "The remaining notes are on the crystal's structure and ground state.", "The crystal lies 11 meV per atom above another structure of this formula, one from the Materials Project in space group P6_3/mmc.", "The magnetic order is undecided, since the lowest states are too close to rank with confidence.", "The Ru ions lie on a symmetry axis and, by a rough count from the net moment, may have their d level partly filled, and no run started from a Jahn–Teller distortion that alternates from ion to ion. So r²SCAN could have missed a gap that needs such a distortion, or an order of the orbitals or charges.", "The ground state leaves out spin–orbit coupling, which is strong on Ru, and can change or remove the moments, and with them the order and any gap."]}, "run_times": {"this_property": ["r²SCAN single point with electric field gradients, 2 runs (15 atoms, spin-polarised): 20 s (525 k-points) and 68 s (972 k-points) on 16 vCPUs.", "r²SCAN single point (15 atoms, 576 k-points, spin-polarised): 33 s on 16 vCPUs (AMD EPYC).", "Together these used 32 vCPU-minutes."]}}